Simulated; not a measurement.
{"formula": "RbInP2O7", "space_group": "P2_1/c", "property": "spin–orbit splittings at the band edges", "method": {"name": "r²SCAN with spin–orbit coupling", "program": "dft", "known_error": "In our tests on 11 semiconductors with no atom heavier than tellurium, r²SCAN's split-off energies were typically 5% under the measured ones (in Carrier and Wei, arXiv:cond-mat/0403409), while its gaps are usually too narrow, and its spin splittings have had only one test against measurement (Sakano et al., arXiv:1205.3005)."}, "notes": ["The bands, and so the gap, were made self-consistent with spin–orbit coupling, with no atom moved.", "The crystal has an inversion, which with time reversal keeps every level twofold, so no band's spins are split.", "Coordinates of k are in the reciprocal axes of the conventional cell.", "The remaining notes are on the crystal's structure and ground state.", "The gap in r²SCAN is typically 20 to 30% too narrow, by our tests."], "structure": {"cell": {"a": 7.553, "b": 10.481, "c": 8.536, "beta": 105.56}, "sites": [["Rb", "4e", 0.1844, 0.1818, 0.0536], ["In", "4e", 0.2362, 0.5992, 0.2573], ["P", "4e", 0.1302, 0.5988, 0.8257], ["P", "4e", 0.4375, 0.6364, 0.6889], ["O", "4e", 0.0067, 0.0016, 0.2215], ["O", "4e", 0.0755, 0.731, 0.7539], ["O", "4e", 0.1371, 0.5913, 0.0022], ["O", "4e", 0.3232, 0.604, 0.5194], ["O", "4e", 0.335, 0.5687, 0.8109], ["O", "4e", 0.3697, 0.0805, 0.7672], ["O", "4e", 0.4528, 0.7217, 0.2302]], "relaxed_in": "r²SCAN", "starting_structure": "a measured one from the Crystallography Open Database"}, "values": {"r²SCAN_gap_without_the_coupling_eV": 4.84, "r²SCAN_gap_with_the_coupling_eV": 4.84, "valence_top_at": "zone-boundary point k = (0.5, 0, 0)", "conduction_bottom_at": "Γ", "valence_spin_splitting_meV": 0, "valence_spin_splitting_coefficient_α_eV_Å": 0, "conduction_spin_splitting_meV": 0, "conduction_spin_splitting_coefficient_α_eV_Å": 0}, "ground_state": {"method": "r²SCAN", "program": "dft", "energy_above_hull_meV_per_atom": 0, "magnetic_order": "none"}, "notes_on_the_results": {"notes": ["Without the coupling, neither edge is a threefold level that lies clear of the other bands, so no split-off energy is given."]}, "run_times": {"this_property": ["r²SCAN+SOC single point with band energies (44 atoms, 20 k-points, with a search for the band edges over many further k-points): 49 s on 16 vCPUs (AMD EPYC)."]}}